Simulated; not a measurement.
{"formula": "TiSn3O8", "space_group": "Immm", "property": "shifts of the vibrations at Γ with pressure", "method": {"name": "harmonic modes at Γ, from force constants by perturbation theory in r²SCAN, in cells with 2% less and more volume, with the shape and atoms relaxed", "program": "The DFT code, with our own scripts for the modes and their slopes", "known_error": "In our tests on 14 insulators without moments, half of 62 measured slopes, all under 10 cm⁻¹ per GPa, were met within 0.4, and nine in ten within 1.1."}, "notes": ["A Grüneisen parameter is −d ln ν/d ln V, and a slope is that times the frequency over the bulk modulus, both at zero pressure and 0 K.", "In our tests, two codes' Grüneisen parameters differed by up to 0.15 for lines above 170 cm⁻¹, and mostly by up to 0.4 for those from 90 to 150, and none under 90 was compared. For a line near 90 cm⁻¹ that pressure softens fast, they were −5.9 and −4.4.", "Polar modes are taken at their transverse frequencies.", "The values leave out spin–orbit coupling.", "The remaining notes are on the crystal's structure and ground state.", "The gap in r²SCAN is typically 20 to 30% too narrow, by our tests."], "structure": {"cell": {"a": 6.291, "b": 6.669, "c": 6.681}, "sites": [["Ti", "2a", 0, 0, 0], ["Sn", "2b", 0, 0.5, 0.5], ["Sn", "4f", 0.2492, 0.5, 0], ["O", "4g", 0, 0.2997, 0], ["O", "4h", 0, 0.1964, 0.5], ["O", "8m", 0.2392, 0, 0.1906]], "relaxed_in": "r²SCAN", "starting_structure": "an ordered model of a disordered alloy, made by putting other elements into a structure from the Materials Project or the Crystallography Open Database and relaxing it with the learned potential PET-OMat"}, "values": {"highest_mode_slope_cm-1_per_GPa": 6.0, "highest_mode_gruneisen_parameter": 1.63, "least_gruneisen_parameter_of_modes_from_50_cm-1": -5.7, "modes": [{"frequency_cm-1": 106, "symmetry": "B1g", "allowed_in": "Raman", "gruneisen_parameter": -2.0, "slope_cm-1_per_GPa": -1.0, "kinetic_energy_and_motion": "Sn 81%, O 19%"}, {"frequency_cm-1": 109, "symmetry": "B1u", "allowed_in": "infrared", "gruneisen_parameter": -0.9, "slope_cm-1_per_GPa": -0.5, "kinetic_energy_and_motion": "Sn 53%, Ti 28%, O 19%"}, {"frequency_cm-1": 129, "symmetry": "B3g", "allowed_in": "Raman", "gruneisen_parameter": -5.7, "slope_cm-1_per_GPa": -3.5, "kinetic_energy_and_motion": "O 100%"}, {"frequency_cm-1": 146, "symmetry": "B3u", "allowed_in": "infrared", "gruneisen_parameter": 0.6, "slope_cm-1_per_GPa": 0.4, "kinetic_energy_and_motion": "Sn 79%"}, {"frequency_cm-1": 197, "symmetry": "B2g", "allowed_in": "Raman", "gruneisen_parameter": 1.71, "slope_cm-1_per_GPa": 1.6, "kinetic_energy_and_motion": "Sn 97%"}, {"frequency_cm-1": 214, "symmetry": "B1u", "allowed_in": "infrared", "gruneisen_parameter": 1.05, "slope_cm-1_per_GPa": 1.1, "kinetic_energy_and_motion": "O 78%, Sn 18%"}, {"frequency_cm-1": 230, "symmetry": "B2u", "allowed_in": "infrared", "gruneisen_parameter": 2.45, "slope_cm-1_per_GPa": 2.7, "kinetic_energy_and_motion": "Sn 45%, Ti 38%, O 17%"}, {"frequency_cm-1": 247, "symmetry": "B1u", "allowed_in": "infrared", "gruneisen_parameter": -0.25, "slope_cm-1_per_GPa": -0.3, "kinetic_energy_and_motion": "O 84%"}, {"frequency_cm-1": 249, "symmetry": "B2u", "allowed_in": "infrared", "gruneisen_parameter": 0.17, "slope_cm-1_per_GPa": 0.2, "kinetic_energy_and_motion": "O 66%, Sn 32%"}, {"frequency_cm-1": 252, "symmetry": "B3g", "allowed_in": "Raman", "gruneisen_parameter": -0.38, "slope_cm-1_per_GPa": -0.5, "kinetic_energy_and_motion": "O 100%"}, {"frequency_cm-1": 265, "symmetry": "Au", "allowed_in": "neither Raman nor infrared", "gruneisen_parameter": -0.49, "slope_cm-1_per_GPa": -0.6, "kinetic_energy_and_motion": "O 100%"}, {"frequency_cm-1": 286, "symmetry": "B1g", "allowed_in": "Raman", "gruneisen_parameter": -0.05, "slope_cm-1_per_GPa": -0.1, "kinetic_energy_and_motion": "O 84%, Sn 16%"}, {"frequency_cm-1": 302, "symmetry": "B2u", "allowed_in": "infrared", "gruneisen_parameter": 3.13, "slope_cm-1_per_GPa": 4.5, "kinetic_energy_and_motion": "Ti 50%, Sn 43%"}, {"frequency_cm-1": 315, "symmetry": "Ag", "allowed_in": "Raman", "gruneisen_parameter": 0.74, "slope_cm-1_per_GPa": 1.1, "kinetic_energy_and_motion": "Sn 98%"}, {"frequency_cm-1": 327, "symmetry": "B1u", "allowed_in": "infrared", "gruneisen_parameter": 1.35, "slope_cm-1_per_GPa": 2.1, "kinetic_energy_and_motion": "Ti 52%, Sn 43%"}, {"frequency_cm-1": 373, "symmetry": "B3u", "allowed_in": "infrared", "gruneisen_parameter": 0.96, "slope_cm-1_per_GPa": 1.7, "kinetic_energy_and_motion": "Ti 36%, Sn 35%, O 29%"}, {"frequency_cm-1": 382, "symmetry": "B3u", "allowed_in": "infrared", "gruneisen_parameter": 1.91, "slope_cm-1_per_GPa": 3.5, "kinetic_energy_and_motion": "O 54%, Ti 40%; stretches Ti–O"}, {"frequency_cm-1": 393, "symmetry": "B3g", "allowed_in": "Raman", "gruneisen_parameter": 0.49, "slope_cm-1_per_GPa": 0.9, "kinetic_energy_and_motion": "O 100%"}, {"frequency_cm-1": 419, "symmetry": "B2g", "allowed_in": "Raman", "gruneisen_parameter": 1.75, "slope_cm-1_per_GPa": 3.5, "kinetic_energy_and_motion": "O 100%"}, {"frequency_cm-1": 476, "symmetry": "B2u", "allowed_in": "infrared", "gruneisen_parameter": 1.81, "slope_cm-1_per_GPa": 4.1, "kinetic_energy_and_motion": "O 93%; stretches Sn–O and Ti–O"}, {"frequency_cm-1": 477, "symmetry": "B1g", "allowed_in": "Raman", "gruneisen_parameter": 1.39, "slope_cm-1_per_GPa": 3.2, "kinetic_energy_and_motion": "O 100%; stretches Sn–O"}, {"frequency_cm-1": 488, "symmetry": "B1u", "allowed_in": "infrared", "gruneisen_parameter": 1.39, "slope_cm-1_per_GPa": 3.2, "kinetic_energy_and_motion": "O 97%; stretches Ti–O"}, {"frequency_cm-1": 494, "symmetry": "Ag", "allowed_in": "Raman", "gruneisen_parameter": 1.31, "slope_cm-1_per_GPa": 3.1, "kinetic_energy_and_motion": "O 99%; stretches Sn–O and Ti–O"}, {"frequency_cm-1": 513, "symmetry": "B3u", "allowed_in": "infrared", "gruneisen_parameter": 1.4, "slope_cm-1_per_GPa": 3.4, "kinetic_energy_and_motion": "O 97%; stretches Sn–O"}, {"frequency_cm-1": 547, "symmetry": "B3u", "allowed_in": "infrared", "gruneisen_parameter": 1.41, "slope_cm-1_per_GPa": 3.7, "kinetic_energy_and_motion": "O 91%; stretches Sn–O"}, {"frequency_cm-1": 553, "symmetry": "B2g", "allowed_in": "Raman", "gruneisen_parameter": 2.6, "slope_cm-1_per_GPa": 6.8, "kinetic_energy_and_motion": "O 97%; stretches Sn–O"}, {"frequency_cm-1": 562, "symmetry": "B1u", "allowed_in": "infrared", "gruneisen_parameter": 2.19, "slope_cm-1_per_GPa": 5.9, "kinetic_energy_and_motion": "O 92%; stretches Sn–O"}, {"frequency_cm-1": 582, "symmetry": "B1g", "allowed_in": "Raman", "gruneisen_parameter": 1.12, "slope_cm-1_per_GPa": 3.1, "kinetic_energy_and_motion": "O 97%; stretches Sn–O"}, {"frequency_cm-1": 605, "symmetry": "Ag", "allowed_in": "Raman", "gruneisen_parameter": 1.81, "slope_cm-1_per_GPa": 5.2, "kinetic_energy_and_motion": "O 100%; stretches Sn–O"}, {"frequency_cm-1": 632, "symmetry": "B2u", "allowed_in": "infrared", "gruneisen_parameter": 2.23, "slope_cm-1_per_GPa": 6.7, "kinetic_energy_and_motion": "O 93%; stretches Sn–O"}, {"frequency_cm-1": 687, "symmetry": "B3u", "allowed_in": "infrared", "gruneisen_parameter": 1.68, "slope_cm-1_per_GPa": 5.5, "kinetic_energy_and_motion": "O 98%; stretches Sn–O"}, {"frequency_cm-1": 733, "symmetry": "Ag", "allowed_in": "Raman", "gruneisen_parameter": 1.55, "slope_cm-1_per_GPa": 5.4, "kinetic_energy_and_motion": "O 99%; stretches Sn–O"}, {"frequency_cm-1": 772, "symmetry": "Ag", "allowed_in": "Raman", "gruneisen_parameter": 1.63, "slope_cm-1_per_GPa": 6.0, "kinetic_energy_and_motion": "O 100%; stretches Sn–O"}], "bulk_modulus_GPa": 210, "percent_change_of_axes_for_1_percent_of_volume": {"a": 0.19, "b": 0.4, "c": 0.41}}, "ground_state": {"method": "r²SCAN", "program": "dft", "energy_above_hull_meV_per_atom": 28, "magnetic_order": "none"}, "notes_on_the_results": {"notes": ["A separate calculation of its harmonic spectrum, by frozen waves, found no imaginary mode at its own wavevectors."]}, "run_times": {"this_property": ["r²SCAN relaxation in a fixed cell, 6 runs (12 atoms, 256 k-points): from 5 s (1 step) to 10 s (4 steps) on 16 vCPUs (AMD EPYC), summing to 42 s.", "r²SCAN DFPT Γ-point phonons with their ground state, 3 runs (12 atoms, 108 k-points): 17 to 21 s each on 16 vCPUs (AMD EPYC), summing to 58 s.", "Together these used 27 vCPU-minutes."]}}